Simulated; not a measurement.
{"formula": "Rb2Hg2PdCl8", "space_group": "C2/m", "property": "Seebeck coefficient against doping and temperature", "of": {"carriers": "holes"}, "method": {"name": "Boltzmann equation at a constant relaxation time, on r²SCAN's bands with spin–orbit coupling and without rVV10", "program": "The DFT code and BoltzTraP2 26.3.1", "known_error": "In our only tests with gaps over 1 eV in r²SCAN, on three oxides and TiCoSb, whose gaps reach 2.2 eV, it fell short of all 14 measured coefficients, typically by a third. Our checks add no k-points between the lines that a note describes, so a value can occasionally be off by several times what they show, above all where many bands cross near an edge, as in a supercell."}, "notes": ["Each mass is that of one parabolic band with as many holes and the same conductivity or Seebeck coefficient.", "While one sign of carrier conducts, the coefficient depends on how the relaxation time changes with energy, and not on its length. The second set of values has scattering in proportion to the density of states, which in doped crystals missed measurements by more, nearly always falling short, and sometimes had the wrong sign.", "The highest power factor is sought among the dopings of 10¹⁷ to 10²¹ per cm³ that give the coefficient the carriers' own sign, and leave the Fermi level within 0.5 eV of the gap.", "Doping only moves the Fermi level in the static crystal's bands, which is crude at 10²¹ per cm³. Phonon drag and polarons are left out, and whether the crystal can be so doped or so heated isn't calculated.", "The remaining notes are on the crystal's structure and ground state.", "In our tests on compounds of Rh, Ir, Pd, Pt or Au with oxygen or a halogen, the gap in r²SCAN+rVV10 was typically 30 to 50% narrower than HSE06's, which may itself be too wide."], "caution": "Some of these results are doubtful; see the notes after them.", "structure": {"cell": {"a": 11.426, "b": 6.698, "c": 9.665, "beta": 109.36}, "sites": [["Rb", "4i", 0.3969, 0, 0.172], ["Hg", "4i", 0.1335, 0, 0.4015], ["Pd", "2a", 0, 0, 0], ["Cl", "4i", 0.0844, 0, 0.6937], ["Cl", "4i", 0.3503, 0, 0.5051], ["Cl", "8j", 0.1341, 0.2412, 0.1361]], "relaxed_in": "r²SCAN+rVV10", "starting_structure": "a calculated one from the Materials Project"}, "values": {"net_doping_per_cm3": [1e+18, 1e+19, 1e+20, 1e+21], "seebeck_coefficient_microvolt_per_K": {"300 K": [713, 514, 315, 109], "600 K": [741, 542, 343, 134], "900 K": [760, 566, 366, 162]}, "seebeck_coefficient_with_scattering_by_density_of_states_microvolt_per_K": {"300 K": [684, 486, 287, 84], "600 K": [727, 528, 329, 122], "900 K": [747, 568, 370, 171]}, "seebeck_coefficient_by_axis_microvolt_per_K": {"best conducting": {"300 K": [707, 509, 310, 102], "600 K": [736, 537, 338, 129], "900 K": [754, 555, 356, 149]}, "second": {"300 K": [720, 521, 322, 116], "600 K": [746, 548, 348, 140], "900 K": [768, 580, 382, 181]}, "third": {"300 K": [719, 520, 322, 120], "600 K": [747, 548, 349, 141], "900 K": [761, 564, 365, 158]}}, "conductivity_over_relaxation_time_1e18_per_ohm_m_s": {"300 K": [0.0019, 0.019, 0.19, 1.4], "600 K": [0.00088, 0.0088, 0.086, 0.7], "900 K": [0.00053, 0.0053, 0.052, 0.44]}, "conductivity_over_relaxation_time_by_axis_1e18_per_ohm_m_s": {"best conducting": {"300 K": [0.0032, 0.032, 0.31, 2.3], "600 K": [0.0014, 0.014, 0.14, 1.1], "900 K": [0.00084, 0.0084, 0.082, 0.68]}, "second": {"300 K": [0.002, 0.02, 0.19, 1.5], "600 K": [0.00095, 0.0095, 0.093, 0.77], "900 K": [0.0006, 0.006, 0.059, 0.5]}, "third": {"300 K": [0.00054, 0.0053, 0.052, 0.4], "600 K": [0.00026, 0.0026, 0.025, 0.21], "900 K": [0.00016, 0.0016, 0.016, 0.13]}}, "undoped_seebeck_coefficient_microvolt_per_K": {"900 K": -1012}, "undoped_seebeck_coefficient_with_scattering_by_density_of_states_microvolt_per_K": {"900 K": -1133}, "undoped_seebeck_coefficient_by_axis_microvolt_per_K": {"best conducting": {"900 K": -1088}, "second": {"900 K": 267}, "third": {"900 K": 82}}, "undoped_conductivity_over_relaxation_time_1e18_per_ohm_m_s": {"900 K": 0.0001}, "undoped_conductivity_over_relaxation_time_by_axis_1e18_per_ohm_m_s": {"best conducting": {"900 K": 0.00028}, "second": {"900 K": 1e-05}, "third": {"900 K": 7.6e-06}}, "undoped_carriers_of_each_sign_per_cm3": {"900 K": 1e+16}, "fermi_level_below_the_valence_band_top_eV": {"300 K": [-0.18, -0.12, -0.06, 0.01], "600 K": [-0.4, -0.28, -0.16, -0.03], "900 K": [-0.63, -0.45, -0.27, -0.08]}, "conductivity_mass_in_electron_masses": {"300 K": [15, 15, 15, 20], "600 K": [32, 32, 33, 40], "900 K": [53, 53, 54, 64]}, "seebeck_mass_in_electron_masses": {"300 K": [5.5, 5.5, 5.3, 4.0], "600 K": [3.4, 3.4, 3.3, 2.6], "900 K": [2.7, 2.7, 2.7, 2.3]}, "highest_power_factor_over_relaxation_time_1e10_W_per_m_K2_s": {"300 K": 2.5, "600 K": 1.6, "900 K": 1.2}, "doping_at_that_power_factor_per_cm3": {"300 K": 4e+20, "600 K": 5e+20, "900 K": 6e+20}, "seebeck_coefficient_at_that_power_factor_microvolt_per_K": {"300 K": 201, "600 K": 207, "900 K": 204}, "gap_of_these_bands_eV": 1.89}, "ground_state": {"method": "r²SCAN+rVV10", "program": "dft", "energy_above_hull_meV_per_atom": 0, "magnetic_order": "none"}, "notes_on_the_results": {"notes": ["The holes are so heavy that they may hop rather than move in bands, which the calculation assumes.", "The bands have a gap of 1.89 eV, against a gap of 1.96 eV without spin–orbit coupling.", "Within 0.3 eV of their top, the valence bands have maxima at the zone-boundary point k = (0.5, 0.5, 0) (one valley) and at the zone-boundary point k = (0.5, 0.5, −0.5) (one valley, 0.17 eV lower). Here k is in the reciprocal axes of the conventional cell. Valleys with a barrier of under 15 meV between them count as one. Where two bands cross, the interpolation can make the crossing look like a valley.", "The sums count the calculated bands' states within 1.2 eV of the band edges, with BoltzTraP2's limit on the Fermi function's argument (fd._FD_XMAX) set to 60. For the second set, our script finds the mean squared velocity at each energy in bins of 0.005 meV, on up to eight randomly shifted k-meshes.", "BoltzTraP2 interpolated the bands from 579 k-points that symmetry leaves distinct, and misses further points near the edges by about 1 meV. The crystal's lattice planes lie up to 9.1 Å apart, so each k-point near a band edge was put on a line of 16 across the zone, at right angles to those planes. As a check, the sums were repeated with lines of half as many, and with a Fourier series that is smoother from one line to the next, each time with other random shifts. That changes the given tables of Seebeck coefficients and conductivities by 3% or less, with a coefficient's size taken as at least 86 μV/K and at most 500.", "At 900 K and light doping, the undoped crystal's own electrons and holes shrink the second set's values. Those values then hang on the gap.", "The undoped values hang on the gap, and the coefficient above all on the assumption that electrons and holes have the same relaxation time. At 900 K they hold only for a perfect crystal, since a real one's defects can outnumber so few carriers. At 300 and 600 K so few carriers cross the gap that they aren't given.", "The values without an axis are for grains of all orientations side by side. In so low a symmetry the axes are the conductivity's principal ones, which are found anew at each doping and temperature. It can conduct under 5% as well along the second and along the third as it does at best, so the coefficient there is of little use."]}, "run_times": {"this_property": ["r²SCAN single point, 2 runs (13 atoms): 17 s (30 k-points) and 27 s (120 k-points) on 4 vCPUs.", "r²SCAN single point with band energies, 2 runs (13 atoms, 30 k-points): 8 s (bands at 53 k-points) and 13 s (bands at 77 k-points) on 16 vCPUs (AMD EPYC).", "r²SCAN single point with band energies (13 atoms, 30 k-points, bands at 15 k-points): 22 s on 4 vCPUs (AMD EPYC).", "r²SCAN+SOC single point with band energies, 2 runs (13 atoms, 30 k-points): 22 s (bands at 39 k-points) and 43 s (bands at 103 k-points) on 16 vCPUs (AMD EPYC).", "r²SCAN+SOC single point with band energies, 2 runs (13 atoms, 30 k-points): 87 s (bands at 238 k-points) and 6.1 min (bands at 237 k-points) on 16 vCPUs (Intel Xeon).", "BoltzTraP2, band interpolation and Boltzmann transport, 3 runs (13 atoms, 9 bands): from 9 s (295 irreducible k-points) to 13 s (579 irreducible k-points) on 4 vCPUs (Intel Xeon), summing to 33 s.", "BoltzTraP2, band interpolation and search for valleys (13 atoms, 9 bands, 110 irreducible k-points): 2 s on 4 vCPUs (Intel Xeon).", "Together these used 2.5 vCPU-hours."]}}